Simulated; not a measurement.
{"formula": "SrBi2Nb2O9", "space_group": "Cmc2_1", "property": "the electronic and static permittivities, Born charges and optical vibrations at Γ", "method": {"name": "the dielectric response, starting from the crystal as relaxed in HSE06", "program": "our DFT code", "run_in": "HSE06", "by_quantity": ["birefringence: HSE06, of the electrons alone, at long wavelengths; in size", "refractive index: HSE06, of the electrons alone, at long wavelengths"], "in_general": "Perturbation theory gives the electronic permittivity and, except in most magnets, the Born charges. Where it can't take the ground state's functional, another stands in. Harmonic vibrations give the ions' part. Against measurements, r²SCAN's electronic permittivity was typically 5% off (HSE06's 2%), at worst 31% high or 66% low, and the top frequency 3%. Across 120 crystals, r²SCAN's static permittivity was typically 4% off below 20, and 21% above. Our DFT code gives the electrons' response and force constants. A repeat uses VASP. Our own scripts take slopes where runs give only forces or Berry phases, impose symmetry and sum rules, find the modes, and apply Gonze and Lee's formulas.", "caveats": ["Our DFT code calculated the response to a field and the vibrations at Γ by perturbation theory in HSE06, for the relaxed crystal. The force constants come from a coarser k-mesh than usual, and are corrected by the change that r²SCAN shows between the two. The field's k-mesh was a little too coarse. So the response is corrected by two thirds of the change that r²SCAN shows from that mesh to a converged one, since HSE06's electronic permittivity changed by about that share in our tests.", "Those differ slightly, which adds to the error of any difference between the runs, and can by itself fail a check."]}, "structure": {"cell": {"a": 25.08, "b": 5.565, "c": 5.605}, "sites": [["Sr", "4a", 0, 0.251, 0], ["Bi", "8b", 0.1999, 0.2177, 0.0955], ["Nb", "8b", 0.0825, 0.25, 0.4991], ["O", "4a", 0, 0.2955, 0.4628], ["O", "8b", 0.0669, 0.0159, 0.7343], ["O", "8b", 0.0835, 0.4817, 0.2041], ["O", "8b", 0.155, 0.1839, 0.461], ["O", "8b", 0.251, 0.4738, 0.2906]], "relaxed_in": "HSE06", "starting_structure": "a calculated one from the Materials Project"}, "values": {"electronic_permittivity": 4.97, "static_permittivity": 82.2, "refractive_index": 2.228, "birefringence": 0.022, "lowest_optical_vibration_at_Γ_in_cm⁻¹": 42, "highest_vibration_at_Γ_without_the_longitudinal_shift_in_cm⁻¹": 904, "highest_vibration_at_Γ_with_the_longitudinal_shift_in_cm⁻¹": 904}, "notes_on_the_results": {"notes": ["Our DFT code calculated the response to a field and the vibrations at Γ by perturbation theory in HSE06, for the relaxed crystal. The force constants come from a coarser k-mesh than usual, and are corrected by the change that r²SCAN shows between the two. The field's k-mesh was a little too coarse. So the response is corrected by two thirds of the change that r²SCAN shows from that mesh to a converged one, since HSE06's electronic permittivity changed by about that share in our tests. Uncorrected, its mean is 4.95.", "Electronic permittivity ε∞, with the ions held: 4.99 along a, 5.00 along b and 4.90 along c, with a mean of 4.97. Well below the gap and above the vibrations, the mean gives a refractive index of 2.228, and the birefringence is 0.022.", "Born charges in e, as means over directions, with their range over an element's sites: Sr +2.55, Bi +4.45, Nb +7.46, O −3.10 to −2.75.", "Static permittivity, with the ions free and the cell held: 160 along a, 45.1 along b and 41.3 along c, with a mean of 82.2. Of the 77.2 that the ions add to the mean, 44.0 comes from the vibration at 43 cm⁻¹ (kinetic energy 52% Bi and 32% O). The lowest vibration that adds 0.1 or more is at 42 cm⁻¹ (47% Bi, 24% Nb, 15% O and 14% Sr), and adds 2.94. The polar vibrations' mean frequency, weighted by what each adds and taken over inverse squares, is 53 cm⁻¹.", "Optical vibrations at Γ, without the longitudinal shift, run from 42 to 904 cm⁻¹, and number 81. The lowest one's kinetic energy is 47% Bi, 24% Nb, 15% O and 14% Sr, and the highest one's 99% O. With the field that a long polar wave brings, the polar vibrations reach 903 cm⁻¹ at most, so the highest frequency is still the 904 of one that isn't polar."]}, "run_times": {"this_calculation": ["Our DFT code, HSE06 DFPT Γ-point phonons with their ground state (28 atoms, 15 k-points): 12 min on 32 vCPUs (Intel Xeon).", "Our DFT code, r²SCAN DFPT Γ-point phonons with their ground state, 2 runs (28 atoms): 96 s (15 k-points) and 3.6 min (48 k-points) on 16 vCPUs.", "Our DFT code, HSE06 single point (28 atoms, 20 k-points): 53 s on 16 vCPUs (Intel Xeon).", "Our DFT code, HSE06 DFPT permittivity and Born charges with their ground state (28 atoms, 20 k-points): 18 min on 32 vCPUs (Intel Xeon).", "Our DFT code, r²SCAN DFPT permittivity and Born charges with their ground state (28 atoms, 20 k-points): 4.0 min on 16 vCPUs (Intel Xeon).", "Our DFT code, r²SCAN DFPT permittivity and Born charges with their ground state (28 atoms, 48 k-points, further k-points of its own for the field's response): 2.2 min on 16 vCPUs (Intel Xeon).", "Together these used 19 vCPU-hours."]}}